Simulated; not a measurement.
{"formula": "TaP2", "space_group": "C2/m", "property": "orbital make-up of the electronic states", "method": {"name": "r²SCAN, with Löwdin's projections of the states", "program": "our DFT code", "known_error": "In our tests on 61 crystals, our DFT code and VASP agreed within 0.05 eV on a centre and 1 point on a share nine times in ten, but another choice of orbitals often changes a share by 10 to 60% of itself, and typically moves a centre by 0.1 eV, or by 0.3 for an early metal's d and 0.7 for a metal's p."}, "notes": ["Our DFT code projects the states on free atoms' orbitals, made orthogonal by Löwdin's method, and our own script averages over energy, so counts and shares are approximate.", "A shell's centre is the mean energy of the middle 80% of its filled states, over all its element's atoms, and its marks are the means around their 10% and 90% points. Its count includes its share of the bonds, so a formally empty shell has one too.", "Energies are from the Fermi level, and states are counted down to −17 eV. A shell may have gaps between its marks, so its centre is a mean and needn't be a level. Weight in a distant band can pull a mark far out, and the centre too.", "Densities of states are of both spins, and are converged to about 5%, except beside narrow peaks and in dips. Those at the Fermi level are averaged over about 0.1 eV, so beside a steep edge they take in its tail.", "The rest of the states lies in shells that aren't named, such as most elements' outer s, or in no orbital, as between the atoms. Most metals' empty p shells aren't projected on, so their neighbours' counts and shares take in part of that weight.", "These states are calculated without spin–orbit coupling, which would split Ta 5d."], "values": {"filled_shells": {"Ta 5d": {"electrons_per_atom": 4.1, "centre_eV": -3.26, "lower_mark_eV": -8.9, "upper_mark_eV": -1.1}, "P 3p": {"electrons_per_atom": 3.5, "centre_eV": -3.7, "lower_mark_eV": -7.9, "upper_mark_eV": -1.3}}, "states_at_the_fermi_level_per_eV_per_atom": 0.048, "mean_states_per_eV_per_atom_in_ranges_from_the_fermi_level": {"−1.5 to 0 eV": 0.39, "−0.3 to 0 eV": 0.096, "0 to 0.3 eV": 0.032, "0 to 1.5 eV": 0.26}, "shares_at_the_fermi_level_percent": {"Ta 5d": 51, "P 3p": 46, "the rest": 3}, "states_at_the_fermi_level_per_eV_per_atom_of_its_element": {"Ta 5d": 0.073, "P 3p": 0.033}}, "structure": {"cell": {"a": 8.86, "b": 3.292, "c": 7.521, "beta": 119.3}, "sites": [["Ta", "4i", 0.1601, 0, 0.2004], ["P", "4i", 0.133, 0, 0.5256], ["P", "4i", 0.4038, 0, 0.1001]], "relaxed_in": "r²SCAN", "starting_structure": "a calculated one, made by putting other elements into a structure from the Materials Project or the Crystallography Open Database and relaxing it with the learned potential PET-OMat"}, "ground_state": {"method": "r²SCAN", "program": "our DFT code", "energy_above_hull_meV_per_atom": 0, "magnetic_order": "none"}, "notes_on_the_results": {"notes": ["Within 1.5 eV of the Fermi level the density of states, per eV and atom and averaged over about 0.1 eV, is highest (0.73) at −1.30 eV. Within 1.5 eV of the Fermi level it is lowest (0.028) at +0.10 eV."]}, "run_times": {"this_property": ["Our DFT code, r²SCAN single point with density of states (6 atoms, 12×12×12 k-mesh, 22×22×22 k-mesh for the density of states): 40 s on 16 vCPUs (AMD EPYC)."]}}